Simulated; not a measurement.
{"formula": "Mn7ZnN2", "space_group": "P4/mmm", "property": "electric field gradients and quadrupole couplings", "method": {"name": "r²SCAN", "program": "dft", "known_error": "In our tests on 74 crystals, none a known magnet or with a U, 83 quadrupole couplings lay typically 10% from the measured ones, but small ones can be far off, and in four salts with nearly degenerate d orbitals Fe's Mössbauer splittings were mostly 1.6 to 3 times too large."}, "notes": ["The gradients are for atoms at rest. Vzz is the tensor's principal value of largest size. A coupling is the size of eQVzz/h, for the isotope's tabulated quadrupole moment Q (Stone, IAEA, INDC(NDS)-0833, 2021). A site's number counts its element's sites in the structure's order.", "The gradients are those of the magnetic state, whose order, uneven filling of the orbitals or slight distortion can give a site a gradient or an asymmetry that the structure's symmetry forbids. Where it makes a site's atoms differ, the largest is given. An NQR line leaves out the hyperfine field of that order, which would split it.", "The remaining notes are on the crystal's structure and ground state.", "r²SCAN can give a metal moments that are too large, or that the real one lacks, and can choose the wrong order.", "r²SCAN's large moments on Mn made several metals' volumes over 5% too large in our tests."], "caution": "Some of these results are doubtful; see the notes after them.", "structure": {"cell": {"a": 3.967, "c": 7.715}, "sites": [["Mn", "1a", 0, 0, 0], ["Mn", "1b", 0, 0, 0.5], ["Mn", "1c", 0.5, 0.5, 0], ["Mn", "4i", 0, 0.5, 0.2371], ["Zn", "1d", 0.5, 0.5, 0.5], ["N", "2g", 0, 0, 0.2471]], "relaxed_in": "r²SCAN", "starting_structure": "a calculated one, made by putting other elements into a structure from the Materials Project or the Crystallography Open Database and relaxing it with the learned potential PET-OMat"}, "values": {"sites": {"Mn1": {"Vzz_1e21_V_per_m2": -5.06, "asymmetry": 0.0, "Vzz_axis": "along c (towards a neighbouring N)", "isotope": "55Mn", "quadrupole_coupling_size_MHz": 40.4, "highest_NQR_line_MHz": 12.1}, "Mn2": {"Vzz_1e21_V_per_m2": -6.06, "asymmetry": 0.0, "Vzz_axis": "along c (towards a neighbouring N)", "isotope": "55Mn", "quadrupole_coupling_size_MHz": 48.3, "highest_NQR_line_MHz": 14.5}, "Mn3": {"Vzz_1e21_V_per_m2": 1.5, "asymmetry": 0.0, "Vzz_axis": "along c", "isotope": "55Mn", "quadrupole_coupling_size_MHz": 12.0, "highest_NQR_line_MHz": 3.59}, "Mn4": {"Vzz_1e21_V_per_m2": -5.09, "asymmetry": 0.1, "Vzz_axis": "at right angles to c (towards a neighbouring N)", "isotope": "55Mn", "quadrupole_coupling_size_MHz": 40.6, "highest_NQR_line_MHz": 12.2}, "Zn": {"Vzz_1e21_V_per_m2": 0.33, "asymmetry": 0.0, "isotope": "67Zn", "quadrupole_coupling_size_MHz": 0.962, "highest_NQR_line_MHz": 0.289}, "N": {"Vzz_1e21_V_per_m2": -1.09, "asymmetry": 0.0, "isotope": "14N", "quadrupole_coupling_size_MHz": 0.539, "highest_NQR_line_MHz": 0.404}}}, "ground_state": {"method": "r²SCAN", "program": "dft", "energy_above_hull_meV_per_atom": 0, "magnetic_order": "ferrimagnetic"}, "notes_on_the_results": {"notes": ["By Löwdin's projections, Mn1's d orbitals hold 5.89 electrons, and dxy + dx²−y² − (dxz + dyz)/2 − dz² is +0.34, with z along the axis of Vzz; Mn2's d orbitals hold 5.66 electrons, and dxy + dx²−y² − (dxz + dyz)/2 − dz² is +0.25, with z along the axis of Vzz; Mn4's d orbitals hold 5.67 electrons, and dxy + dx²−y² − (dxz + dyz)/2 − dz² is +0.16, with z along the axis of Vzz. These counts move charge from anions to cations, so they compare only between sites with like neighbours, and to about 0.03 electron. A positive imbalance makes Vzz more positive, but uneven p orbitals, which aren't counted, often outweigh it.", "At Zn and N, a coarser mesh of k-points may change the gradient by up to a quarter, or by 0.04 × 10²¹ V/m² where it is small."]}, "run_times": {"this_property": ["r²SCAN single point with electric field gradients, 2 runs (10 atoms, spin-polarised): 50 s (1,536 k-points) and 68 s (3,150 k-points) on 16 vCPUs (AMD EPYC).", "r²SCAN single point (10 atoms, 810 k-points, spin-polarised): 28 s on 16 vCPUs (AMD EPYC).", "Together these used 39 vCPU-minutes."]}}